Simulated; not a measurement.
{"formula": "KAlTe2", "space_group": "I4/mcm", "property": "lattice thermal conductivity", "of": {"temperature_K": 300}, "method": {"name": "the phonons' Boltzmann equation with three-phonon, four-phonon and isotope scattering, and wave-like tunnelling between branches, on forces from r²SCAN+rVV10", "program": "The DFT code, phono3py 4.13 and FourPhonon 1.3, with our own scripts for the force constants", "known_error": "In our test of r²SCAN near 300 K on 44 crystals that are bonded in three dimensions, it lay typically 13% above single crystals' measured values and 50% above polycrystals', and one in ten was off by a factor of 2."}, "notes": ["The crystal is taken as perfectly ordered, and any mixing of its elements on one kind of site, as in a solid solution, would usually lower the conductivity, and greatly if their masses differ widely.", "The conductivity is a mean over directions, for the perfect lattice as it is at 0 K, whether or not that survives to this temperature.", "The force constants were fitted to the forces in 90 randomly displaced supercells, with Born charges found by perturbation theory with r²SCAN.", "The strongest bonds set the cubic forces' share, which says little of a loosely held atom.", "The carriers' medians are weighted by the heat that each mode carries, and that of the free path needn't be the product of the other two. These medians follow whichever modes still carry the heat, so more scattering can raise them.", "The carriers' speed along a direction is only its part that way, and the figures that name no direction are of the mean.", "Branches are counted from the lowest at each wavevector.", "The phonons' mesh has 1,458 wavevectors, and a listed mode's share of the heat is that of all its equivalent wavevectors together. The modes nearest Γ also stand for the longer waves that the mesh misses, so their shares, and those of the lowest frequencies, depend on the mesh. The four-phonon rates are sampled at random, so the lifetime and share of a mode that is scattered mostly that way can be far off.", "Tunnelling between branches is in the conductivity, and is left out of the shares of the heat and of the medians.", "Wavevectors q are in the reciprocal axes of the conventional cell.", "The values leave out spin–orbit coupling.", "The remaining notes are on the crystal's structure and ground state.", "The gap in r²SCAN+rVV10 is typically 20 to 30% too narrow, by our tests.", "With spin–orbit coupling a gap in r²SCAN+rVV10 is usually too narrow, so it needn't be nearer the real one than the gap without."], "structure": {"cell": {"a": 8.559, "c": 6.927}, "sites": [["K", "4a", 0, 0, 0.25], ["Al", "4b", 0, 0.5, 0.25], ["Te", "8h", 0.1654, 0.6654, 0]], "relaxed_in": "r²SCAN+rVV10", "starting_structure": "a calculated one from the Materials Project"}, "values": {"conductivity_W_per_m_K": 2.4, "conductivity_by_axis_W_per_m_K": {"a": 1.2, "b": 1.2, "c": 4.7}, "isotopically_pure_conductivity_W_per_m_K": 2.4, "conductivity_in_100_nm_grains_W_per_m_K": 1.8, "conductivity_by_axis_within_one_100_nm_grain_W_per_m_K": {"a": 0.91, "b": 0.91, "c": 3.7}, "frequency_below_which_heat_is_carried_in_100_nm_grains_cm-1": {"50%": 62, "90%": 305}, "percent_of_heat_by_the_lowest_three_branches_in_100_nm_grains": 49, "lattice_thermal_diffusivity_mm2_per_s": 1.9, "isochoric_heat_capacity_MJ_per_m3_K": 1.24, "heat_carriers": {"median_free_path_nm": 14, "median_speed_km_per_s": 1.7, "median_lifetime_ps": 8.7, "percent_of_heat_capacity_that_carries_half_the_heat": 3.7}, "heat_carriers_along_the_best_direction": {"median_speed_km_per_s": 1.5, "median_lifetime_ps": 8.4, "percent_of_heat_capacity_that_carries_half_the_heat": 3.6}, "heat_carriers_along_the_worst_direction": {"median_speed_km_per_s": 1.1, "median_lifetime_ps": 11, "percent_of_heat_capacity_that_carries_half_the_heat": 0.84}, "frequency_below_which_heat_is_carried_cm-1": {"50%": 49, "90%": 298}, "percent_of_heat_by_frequency_cm-1": {"0 to 50": 51, "50 to 100": 30, "100 to 150": 6, "150 to 200": 0, "200 to 250": 0, "250 to 300": 4, "300 to 350": 9}, "percent_of_heat_by_branch": {"1": 15, "2": 16, "3": 27, "4": 3, "5": 1, "6": 3, "7 to 24": 34}, "modes_that_carry_the_most_heat": [{"branch": 3, "at": "q = (0, 0, 1/9)", "equivalent_wavevectors": 2, "frequency_cm-1": 22, "speed_km_per_s": 4.0, "lifetime_ps": 130, "percent_of_heat": 4.5}, {"branch": 3, "at": "q = (1/9, 0, 1/9)", "equivalent_wavevectors": 8, "frequency_cm-1": 24, "speed_km_per_s": 3.6, "lifetime_ps": 27, "percent_of_heat": 2.3}, {"branch": 3, "at": "q = (1/9, 0, 2/9)", "equivalent_wavevectors": 8, "frequency_cm-1": 43, "speed_km_per_s": 3.6, "lifetime_ps": 29, "percent_of_heat": 1.8}, {"branch": 3, "at": "q = (1/9, 0, 0)", "equivalent_wavevectors": 4, "frequency_cm-1": 13, "speed_km_per_s": 3.0, "lifetime_ps": 60, "percent_of_heat": 1.6}, {"branch": 2, "at": "q = (1/9, 0, 1/9)", "equivalent_wavevectors": 8, "frequency_cm-1": 14, "speed_km_per_s": 2.1, "lifetime_ps": 50, "percent_of_heat": 1.4}, {"branch": 2, "at": "q = (1/9, 1/9, 1/9)", "equivalent_wavevectors": 8, "frequency_cm-1": 18, "speed_km_per_s": 2.1, "lifetime_ps": 55, "percent_of_heat": 1.3}, {"branch": 1, "at": "q = (1/9, 0, 0)", "equivalent_wavevectors": 4, "frequency_cm-1": 8, "speed_km_per_s": 1.8, "lifetime_ps": 120, "percent_of_heat": 1.2}, {"branch": 3, "at": "q = (0, 0, 2/9)", "equivalent_wavevectors": 2, "frequency_cm-1": 42, "speed_km_per_s": 3.7, "lifetime_ps": 66, "percent_of_heat": 1.1}], "heat_capacity_weighted_anharmonic_linewidth_percent_of_frequency": 1.5, "cubic_forces_at_classical_thermal_displacements_percent_of_harmonic": 21, "four_phonon_percent_of_heat_carrying_phonons_scattering": 19, "tunnelling_percent_of_conductivity": 3}, "ground_state": {"method": "r²SCAN+rVV10", "program": "dft", "energy_above_hull_meV_per_atom": 0, "magnetic_order": "none"}, "notes_on_the_results": {"notes": ["The conductivity would be 34% higher without four-phonon scattering, and 1% lower in the relaxation-time approximation.", "Our own correction for the longest sound waves, which phono3py's mesh samples poorly, gives 8% of the conductivity.", "The grains' walls are taken to scatter every phonon. The conductivity in grains includes 0.07 W/(m K) of tunnelling, which was calculated again with the walls' scattering added to the modes' widths. The values by axis within one grain include tunnelling.", "By the fitted force constants, the lowest optical mode at Γ is 62 cm⁻¹, moving the atoms mostly perpendicular to c, with 95% of its kinetic energy on Te; and the lowest mode of the waves that double the cell, at q = (1/2, 1/2, 0), is 40 cm⁻¹, moving the atoms mostly along c, with 87% of its kinetic energy on Te. A mode can be low because its atoms are heavy, so these shares needn't show which atom is held most loosely.", "A separate calculation of its harmonic spectrum, by frozen waves, found no imaginary mode at its own wavevectors."]}, "run_times": {"this_property": ["Drawing of randomly displaced supercells: 1 s on 4 vCPUs (Intel Xeon).", "r²SCAN+rVV10 single point, 86 runs: from 7 s (40 atoms, 4 k-points) to 22 s (40 atoms, 18 k-points) on 16 vCPUs (AMD EPYC), summing to 18 min.", "r²SCAN+rVV10 single point, 8 runs (24 atoms): from 9 s (2×2×2 k-mesh) to 11 s (9 k-points) on 4 vCPUs (AMD EPYC), summing to 82 s.", "r²SCAN DFPT permittivity and Born charges with their ground state (8 atoms, 4×4×4 k-mesh, further k-points of its own for the field's response): 22 s on 4 vCPUs (Intel Xeon 6975P-C).", "phono3py and FourPhonon, phonon Boltzmann transport with three-phonon scattering and randomly sampled four-phonon processes, after a fit of force constants to given forces (8 atoms, 1,458 three-phonon q-points): 2.8 min on 16 vCPUs (AMD EPYC).", "Together these used 5.6 vCPU-hours."]}}